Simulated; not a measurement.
{"formula": "Li2NpS3", "space_group": "Cmmm", "property": "a calculation that gave no result", "of": {"calculation": "relaxation and ground state"}, "method": {"name": "r²SCAN", "program": "dft"}, "structure": {"left_out_as_possibly_compressed": true, "relaxed_in": null, "starting_structure": "a calculated one, made by putting other elements into a structure from the Materials Project or the Crystallography Open Database and relaxing it with the learned potential PET-OMat"}, "notes_on_the_results": {"notes": ["The electrons settled in another state when the bands were calculated."]}, "run_times": {"relaxation_and_ground_state": ["r²SCAN single point, 5 runs (6 atoms): from 12 s (80 k-points, spin-polarised) to 49 s (648 k-points, spin-polarised) on 4 vCPUs (Intel Xeon), summing to 2.2 min.", "r²SCAN single point, 7 runs (12 atoms, spin-polarised): from 10 s to 1.8 min (both of those: 192 k-points, light settings) on 16 vCPUs (AMD EPYC), summing to 4.6 min.", "r²SCAN relaxation, 3 runs (spin-polarised): from 44 s (6 atoms, 336 k-points, 7 steps) to 3.6 min (12 atoms, 150 k-points, 6 steps) on 16 vCPUs (AMD EPYC), summing to 5.6 min.", "r²SCAN single point with band energies, 5 runs (12 atoms, 150 k-points, bands at 156 k-points, spin-polarised): 62 s to 3.6 min each on 16 vCPUs (AMD EPYC), summing to 10 min.", "Together these used 5.6 vCPU-hours."]}}